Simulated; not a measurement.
{"formula": "Pd2Au2In", "space_group": "C2/m", "property": "Bader charges", "method": {"name": "r²SCAN, with Bader's analysis of the density", "program": "our DFT code", "known_error": "In our tests on over 100 crystals, our DFT code's and VASP's mean charges of an element differed by 0.01 e in the median, and by about 0.3 e at most, in perchlorates, where our DFT code's match a calculation with all the electrons."}, "notes": ["A Bader charge is not an oxidation state: in a salt it's usually smaller, and in an alloy it also counts how the atoms share the space.", "Our own script averages the atoms' charges, and gives any maximum of the density on a bond between two like atoms of a non-metal or metalloid to those atoms.", "Electrons between the atoms, as in an electride, count as an atom's unless the density has a maximum there.", "The values leave out spin–orbit coupling."], "structure": {"cell": {"a": 9.053, "b": 4.075, "c": 9.14, "beta": 89.91}, "sites": [["Pd", "4i", 0.049, 0, 0.3492], ["Pd", "4i", 0.1487, 0, 0.0516], ["Au", "4i", 0.3515, 0, 0.4518], ["Au", "4i", 0.4477, 0, 0.1471], ["In", "4i", 0.2539, 0, 0.7574]], "relaxed_in": "r²SCAN", "starting_structure": "a calculated one from the Alexandria database"}, "values": {"mean_charges_e": {"Pd": -0.16, "Au": -0.3, "In": 0.92}, "mean_basin_volumes_Å3": {"Pd": 16.3, "Au": 18.5, "In": 14.7}}, "ground_state": {"method": "r²SCAN", "program": "our DFT code", "energy_above_hull_meV_per_atom": 60, "magnetic_order": "none"}, "run_times": {"this_property": ["Our DFT code, r²SCAN single point with Bader charges (10 atoms, 576 k-points): 31 s on 16 vCPUs (Intel Xeon)."]}}